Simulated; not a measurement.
{"formula": "Sn3AsS6", "space_group": "P2_1/m", "property": "orbital make-up of the electronic states", "method": {"name": "r²SCAN+rVV10, with Löwdin's projections of the states", "program": "our DFT code", "known_error": "In our tests on 61 crystals, our DFT code and VASP agreed within 0.05 eV on a centre and 1 point on a share nine times in ten, but another choice of orbitals often changes a share by 10 to 60% of itself, and typically moves a centre by 0.1 eV, or by 0.3 for an early metal's d and 0.7 for a metal's p."}, "notes": ["Our DFT code projects the states on free atoms' orbitals, made orthogonal by Löwdin's method, and our own script averages over energy, so counts and shares are approximate.", "A shell's centre is the mean energy of the middle 80% of its filled states, over all its element's atoms, and its marks are the means around their 10% and 90% points. Its count includes its share of the bonds, so a formally empty shell has one too.", "Energies are from the Fermi level, and states are counted down to −17 eV. A shell may have gaps between its marks, so its centre is a mean and needn't be a level. Weight in a distant band can pull a mark far out, and the centre too.", "Densities of states are of both spins, and are converged to about 5%, except beside narrow peaks and in dips. Those at the Fermi level are averaged over about 0.1 eV, so beside a steep edge they take in its tail.", "The rest of the states lies in shells that aren't named, such as most elements' outer s, or in no orbital, as between the atoms.", "These states are calculated without spin–orbit coupling, which would split Sn 5p."], "values": {"filled_shells": {"Sn 5s": {"electrons_per_atom": 1.5, "centre_eV": -6.92, "lower_mark_eV": -12.5, "upper_mark_eV": -1.0}, "Sn 5p": {"electrons_per_atom": 1.9, "centre_eV": null, "lower_mark_eV": null, "upper_mark_eV": -2.2}, "As 4s": {"electrons_per_atom": 1.9, "centre_eV": -11.03, "lower_mark_eV": -15.6, "upper_mark_eV": -3.1}, "As 4p": {"electrons_per_atom": 2.7, "centre_eV": null, "lower_mark_eV": null, "upper_mark_eV": -2.1}, "S 3p": {"electrons_per_atom": 4.5, "centre_eV": -3.48, "lower_mark_eV": -6.7, "upper_mark_eV": -1.6}}, "states_at_the_fermi_level_per_eV_per_atom": 0.23, "mean_states_per_eV_per_atom_in_ranges_from_the_fermi_level": {"−1.5 to 0 eV": 0.2, "−0.3 to 0 eV": 0.25, "0 to 0.3 eV": 0.24, "0 to 1.5 eV": 0.22}, "shares_at_the_fermi_level_percent": {"S 3p": 54, "Sn 5s": 26, "Sn 5p": 8, "As 4p": 5, "As 4s": 1, "the rest": 6}, "states_at_the_fermi_level_per_eV_per_atom_of_its_element": {"Sn 5s": 0.19, "Sn 5p": 0.061, "As 4s": 0.027, "As 4p": 0.12, "S 3p": 0.21}}, "structure": {"cell": {"a": 11.214, "b": 3.652, "c": 12.28, "beta": 104.35}, "sites": [["Sn", "2e", 0.0497, 0.25, 0.357], ["Sn", "2e", 0.4304, 0.25, 0.8708], ["Sn", "2e", 0.6492, 0.25, 0.5506], ["As", "2e", 0.8406, 0.25, 0.0526], ["S", "2e", 0.027, 0.25, 0.8795], ["S", "2e", 0.2719, 0.25, 0.3066], ["S", "2e", 0.3949, 0.25, 0.0695], ["S", "2e", 0.4382, 0.25, 0.5999], ["S", "2e", 0.7477, 0.25, 0.2002], ["S", "2e", 0.8529, 0.25, 0.4942]], "relaxed_in": "r²SCAN+rVV10", "starting_structure": "a calculated one from the Alexandria database"}, "ground_state": {"method": "r²SCAN+rVV10", "program": "our DFT code", "energy_above_hull_meV_per_atom": 130, "magnetic_order": "none"}, "notes_on_the_results": {"notes": ["Part of Sn 5p lies far down, among the s bands, which pull its lower mark down to −14.0 eV, and can pull its centre too, which comes out at −6.04 eV, so neither is given as a value.", "Part of As 4p lies far down, among the s bands, which pull its lower mark down to −12.6 eV, and can pull its centre too, which comes out at −5.23 eV, so neither is given as a value.", "Within 1.5 eV of the Fermi level the density of states, per eV and atom and averaged over about 0.1 eV, is highest (0.46) at the lower end of that range. Within 1.5 eV of the Fermi level it is lowest (0.090) at +0.50 eV."]}, "run_times": {"this_property": ["Our DFT code, r²SCAN+rVV10 single point with density of states (20 atoms, 120 k-points, 648-point k-mesh for the density of states): 83 s on 16 vCPUs (AMD EPYC)."]}}